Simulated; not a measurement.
{"formula": "Zr2Ti3Al", "space_group": "P-62c", "property": "relaxed structure and formation energy", "method": {"name": "r²SCAN", "program": "dft", "known_error": "On alloys and other crystals with few anions or none in our tests, it missed measured formation enthalpies by 0.05 eV per atom and volumes by 1.5% on average. Its competing phases and elements may have used any of our builds. Put on one zero, their energies agreed within 0.13 meV per atom in nine of ten, but about one magnetic run in fifty ended in another state."}, "notes": ["A learned potential took the relaxation's first steps, and DFT finished it. No distortion of lower symmetry was looked for, except any that an order of spins or orbitals brings, so the crystal may be unstable against one.", "The hull is built from a list of measured and predicted phases of these elements, in the same method. Most of those were relaxed by a learned potential and then loosely by DFT, which in a few left the potential's cell as it was.", "In our tests the cohesive energies of 22 transition metals missed by 0.4 eV per atom on average, and a compound carries its elements' errors in proportion.", "The states at the Fermi level are averaged over about 0.1 eV.", "The formation energy is relative to ω-Zr (lower in r²SCAN than its usual form), ω-Ti (lower in r²SCAN than its usual form) and fcc Al.", "Our list of phases has no other structure of this formula, so none was compared."], "structure": {"cell": {"a": 5.307, "c": 9.366}, "sites": [["Zr", "4f", "1/3", "2/3", 0.0294], ["Ti", "6h", 0.3385, 0.0803, 0.25], ["Al", "2a", 0, 0, 0]], "relaxed_in": "r²SCAN", "before_relaxation": {"source": "a guess, made by putting other elements into another crystal's structure, and relaxing or resizing it with learned potentials", "space_group": "P-62c", "cell": {"a": 5.307, "c": 9.317}, "sites": [["Zr", "4f", "1/3", "2/3", 0.034], ["Ti", "6h", 0.3383, 0.0862, 0.25], ["Al", "2a", 0, 0, 0]]}}, "values": {"formation_energy_eV_per_atom": -0.177, "energy_above_hull_meV_per_atom": 27, "cohesive_energy_eV_per_atom": 5.01, "band_gap_eV": 0.0, "states_at_fermi_level_per_eV_per_atom": 1.02, "unenhanced_sommerfeld_coefficient_mJ_per_K2_per_mol_of_atoms": 2.39, "density_g_per_cm3": 5.13, "volume_Å3_per_atom": 19.04, "magnetic_order": "none", "dimensions_of_bonding": 3, "is_polar": false, "nearest_neighbours_Å": {"Ti–Ti": 2.74, "Ti–Al": 2.85, "Zr–Ti": 3.01}, "neighbours": {"Zr": "6 Ti (3 at 3.01 and 3 at 3.06 Å), 3 Al at 3.08 Å and 3 Zr at 3.11 Å [distorted anticuboctahedron]", "Ti": "4 Ti (2 at 2.74 and 2 at 2.82 Å), 2 Al at 2.85 Å and 4 Zr (2 at 3.01 and 2 at 3.06 Å)", "Al": "6 Ti at 2.85 Å and 6 Zr at 3.08 Å"}, "lowest_mixture_of_other_formulas": [{"formula": "Zr3Al", "space_group": "Pm-3m", "share_of_atoms": 0.444, "formation_energy_eV_per_atom": -0.309, "structure_is_from": "the Materials Project"}, {"formula": "Ti", "share_of_atoms": 0.333}, {"formula": "Ti3Al", "space_group": "P6_3/mmc", "share_of_atoms": 0.222, "formation_energy_eV_per_atom": -0.296, "structure_is_from": "the Materials Project"}], "energy_above_that_mixture_meV_per_atom": 27}, "notes_on_the_results": {"notes": ["The relaxed crystal is itself among the listed phases, one built by analogy with a form of Zr₂Fe₃Al.", "No lower state came from starting with parallel or opposed spins."]}, "run_times": {"relaxation_and_ground_state": ["The learned potential PET-MAD, first guess at the structure, which DFT may not use (12 atoms): 16 s on 4 vCPUs (AMD EPYC).", "r²SCAN single point, 7 runs (12 atoms): from 9 s (320 k-points, light settings) to 31 s (320 k-points, spin-polarised, light settings) on 4 vCPUs (AMD EPYC), summing to 2.6 min.", "r²SCAN single point, 11 runs (spin-polarised, light settings): from 12 s (12 atoms, 320 k-points) to 78 s (24 atoms, 160 k-points) on 16 vCPUs (AMD EPYC), summing to 7.2 min.", "r²SCAN relaxation (12 atoms, 196 k-points, 5 steps): 12 s on 16 vCPUs (AMD EPYC).", "r²SCAN single point with band energies (12 atoms, 320 k-points, bands at 102 k-points): 17 s on 16 vCPUs (AMD EPYC).", "Together these used 2.2 vCPU-hours."]}}